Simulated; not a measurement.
{"formula": "Mg3Cu2Zn9", "space_group": "Immm", "property": "orbital make-up of the electronic states", "method": {"name": "r²SCAN, with Löwdin's projections of the states", "program": "our DFT code", "known_error": "In our tests on 61 crystals, our DFT code and VASP agreed within 0.05 eV on a centre and 1 point on a share nine times in ten, but another choice of orbitals often changes a share by 10 to 60% of itself, and typically moves a centre by 0.1 eV, or by 0.3 for an early metal's d and 0.7 for a metal's p."}, "notes": ["Our DFT code projects the states on free atoms' orbitals, made orthogonal by Löwdin's method, and our own script averages over energy, so counts and shares are approximate.", "A shell's centre is the mean energy of the middle 80% of its filled states, over all its element's atoms, and its marks are the means around their 10% and 90% points. Its count includes its share of the bonds, so a formally empty shell has one too.", "In our tests against measurement (in arXiv:1505.05245 and arXiv:2007.11150), r²SCAN put the d states of Zn and Cd 1.6 to 3.2 eV too high.", "Energies are from the Fermi level, and states are counted down to −12 eV, or −17 for Zn 3d. A shell may have gaps between its marks, so its centre is a mean and needn't be a level. Weight in a distant band can pull a mark far out, and the centre too.", "Densities of states are of both spins, and are converged to about 5%, except beside narrow peaks and in dips. Those at the Fermi level are averaged over about 0.1 eV, so beside a steep edge they take in its tail."], "caution": "Some of these results are doubtful; see the notes after them.", "structure": {"cell": {"a": 4.201, "b": 9.576, "c": 10.657}, "sites": [["Mg", "2a", 0, 0, 0], ["Mg", "4i", 0, 0, 0.2832], ["Cu", "4h", 0, 0.1431, 0.5], ["Zn", "2d", 0.5, 0, 0.5], ["Zn", "8l", 0, 0.2774, 0.1365], ["Zn", "8l", 0, 0.3677, 0.3715]], "relaxed_in": "r²SCAN", "starting_structure": "a calculated one from the Alexandria database"}, "values": {"filled_shells": {"Cu 3d": {"electrons_per_atom": 9.8, "centre_eV": -3.51, "lower_mark_eV": -4.3, "upper_mark_eV": -2.7}, "Zn 3d": {"electrons_per_atom": 10.0, "centre_eV": -7.73, "lower_mark_eV": -8.2, "upper_mark_eV": -7.2}}, "states_at_the_fermi_level_per_eV_per_atom": 0.25, "mean_states_per_eV_per_atom_in_ranges_from_the_fermi_level": {"−1.5 to 0 eV": 0.3, "−0.3 to 0 eV": 0.26, "0 to 0.3 eV": 0.26, "0 to 1.5 eV": 0.25}, "shares_at_the_fermi_level_percent": {"Cu 3d": 4, "Zn 3d": 1, "the rest": 95}, "states_at_the_fermi_level_per_eV_per_atom_of_its_element": {"Cu 3d": 0.064, "Zn 3d": 0.005}}, "ground_state": {"method": "r²SCAN", "program": "our DFT code", "energy_above_hull_meV_per_atom": 74, "magnetic_order": "none"}, "notes_on_the_results": {"notes": ["Within 1.5 eV of the Fermi level the density of states, per eV and atom and averaged over about 0.1 eV, is highest (0.32) at −0.75 eV. Within 1.5 eV of the Fermi level it is lowest (0.22) at +1.35 eV.", "The rest of the states lies in shells that aren't named, such as most elements' outer s, or in no orbital, as between the atoms. At the Fermi level it is so large that the named shells are a poor description. Most metals' empty p shells aren't projected on, so their neighbours' counts and shares take in part of that weight.", "The remaining notes are on the crystal's structure and ground state.", "The crystal's relaxation moved far from the starting structure."]}, "run_times": {"this_property": ["Our DFT code, r²SCAN single point with density of states (14 atoms, 9×9×9 k-mesh, 17×17×17 k-mesh for the density of states): 2.8 min on 16 vCPUs (Intel Xeon)."]}}